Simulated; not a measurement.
{"formula": "Rb2AgAs3Se6", "space_group": "P2_1/c", "property": "point defect", "of": {"defect": "Se vacancy", "site": ["Se", "4e", 0.2531, 0.5832, 0.9567]}, "method": {"name": "HSE06 supercell at one k-point, with the atoms held where r²SCAN+rVV10 left them after a search in PBEsol, and corrected for its size", "program": "VASP 6.6.1, with our DFT code for the band gap and the permittivities, and pydefect 0.10.1 for the correction", "known_error": "Seven anion vacancies' levels were 0.5 eV from measured ones on average."}, "notes": ["Only the nearest neighbours are listed, so longer bonds may be left out.", "The remaining notes are on the crystal's structure and ground state.", "r²SCAN+rVV10 puts Cu's and Ag's filled d levels too high, so such a compound's gap is typically 0.6 to 1.1 eV too narrow, and can close."], "caution": "Some of these results are doubtful; see the notes after them.", "structure": {"cell": {"a": 12.712, "b": 7.702, "c": 18.233, "beta": 128.44}, "sites": [["Rb", "4e", 0.0799, 0.1105, 0.2328], ["Rb", "4e", 0.2763, 0.6299, 0.6104], ["Ag", "4e", 0.0285, 0.0057, 0.425], ["As", "4e", 0.2811, 0.0905, 0.6541], ["As", "4e", 0.3399, 0.5442, 0.3684], ["As", "4e", 0.3898, 0.1613, 0.5065], ["Se", "4e", 0.0858, 0.2358, 0.0505], ["Se", "4e", 0.1578, 0.6783, 0.231], ["Se", "4e", 0.2241, 0.1051, 0.9182], ["Se", "4e", 0.2531, 0.5832, 0.9567], ["Se", "4e", 0.3855, 0.2113, 0.8086], ["Se", "4e", 0.4567, 0.2354, 0.6606]], "relaxed_in": "r²SCAN+rVV10", "starting_structure": "a measured one from the Crystallography Open Database"}, "values": {"host_band_gap_eV": 2.14, "stable_charges": [2, 0], "further_charges_may_be_stable": true, "transition_levels": [{"charges": "+2/0", "above_valence_band_eV": 0.33, "below_conduction_band_eV": 1.81}]}, "ground_state": {"method": "r²SCAN+rVV10", "program": "our DFT code", "energy_above_hull_meV_per_atom": 0, "magnetic_order": "none"}, "notes_on_the_results": {"notes": ["Charges from +2 to 0 were calculated, in a supercell of 96 atoms whose images lie 14.9 Å apart. There, at one mean-value k-point, away from Γ, VASP relaxed nine defect structures with PBEsol, and then, with r²SCAN+rVV10, the best at each charge that the defect held. A relaxation stops, often at its first step in the second functional, once it is predicted to gain under 4 meV more in the first or 8 meV in the second, and that gain is counted. One that runs out of steps may have up to 50 meV left. The size correction (after Kumagai and Oba) uses a static permittivity of 8.1 to 10.9 by axis. Of three sites it is on the one that is lowest at a charge of +2, by 0.29 and 0.47 eV in PBEsol. Its other charges were started only there, and on another site its levels may differ. Of the six sites that Se has, only three were calculated.", "VASP then ran HSE06 on four of the defect's structures and on the perfect cell, with the atoms held. Those are the states that were stable in r²SCAN or might become so, and the hybrid hasn't tested any other charge. The valence-band top is the perfect cell's highest level, moved by r²SCAN's step from its k-point to the true top, and the gap of 2.1 eV is HSE06's by our DFT code.", "As the Fermi level rises through the gap, the defect's charge goes from +2 to 0. (+2/0) lies 0.33 eV above the valence-band top and 1.81 eV below the conduction-band bottom. It takes more than one electron at once (negative U), and there the charge +1 lies 0.10 eV higher. No negative state was found to be stable in the gap.", "Counting from the valence-band top, the study from r²SCAN+rVV10's energies, in the same gap, has (+2/0) at 0.24 eV.", "At a charge of +2, one As atom nearby moves 1.0 Å away from the site, and then has 2 Se at 2.38 Å and 1 As at 2.65 Å. At a charge of 0, its nearest As (at first 2.33 Å away) moves about 0.75 Å inwards, and its nearest Ag (at first 2.63 Å away) moves about 0.4 Å inwards.", "No run was made at a negative charge, since the search stops where PBEsol shows no level of the defect's own for more electrons, so such a state isn't ruled out."]}, "run_times": {"this_property": ["Our DFT code, r²SCAN single point, 2 runs (48 atoms): 16 s (12 k-points) and 36 s (32 k-points) on 16 vCPUs (Intel Xeon).", "Our DFT code, r²SCAN single point with band energies, 4 runs (48 atoms): from 36 s (18 k-points, bands at 4 k-points) to 1.9 min (12 k-points, bands at 43 k-points) on 16 vCPUs, summing to 4.4 min.", "Our DFT code, HSE06 single point with band energies (48 atoms, 4 k-points, bands at 3 k-points): 3.0 h on 32 vCPUs (Intel Xeon).", "Our DFT code, r²SCAN DFPT Γ-point phonons, permittivity and Born charges with their ground state (48 atoms, 12 k-points, further k-points of its own for the field's response): 9.8 min on 16 vCPUs (Intel Xeon).", "pydefect, finite-size charge corrections, 16 runs: 1 to 10 s each on 4 vCPUs (AMD EPYC), summing to 61 s.", "Its runs, timed or not, include those on the perfect crystal, and the semilocal search for the defect's structures."]}}